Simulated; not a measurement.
{"formula": "Ba(O2)2", "space_group": "P2_1/c", "property": "magnetic ground state among collinear orders", "method": {"name": "r²SCAN", "program": "dft", "known_error": "On insulators without a U in our tests, it told rightly whether a magnet has a net moment or is an antiferromagnet in 124 of 135, missed measured ordered moments by 0.4 μB on average, and gave an order to 9 of 22 that really have none. Its competing phases and elements may have used one too. Put on one zero, their energies agreed within 0.13 meV per atom in nine of ten, but about one magnetic run in fifty ended in another state."}, "notes": ["The moments are spins alone, and a site's is that within a sphere whose radius is about 0.4 of its atom's shortest bond.", "A label such as O1 counts that element's sites, in the structure's order.", "Where the moments lie on non-metals, the gap in r²SCAN can be far narrower than a hybrid functional's."], "caution": "Some of these results are doubtful; see the notes after them.", "values": {"magnetic_order": "ferromagnetic", "kind_of_order_is_decided_in_this_method": false, "net_moment_μB_per_formula_unit": 2.0, "magnetisation_T": 0.27, "site_moments_μB": {"O1": 0.34, "O2": 0.32, "O3": 0.31, "O4": 0.31}, "list_of_orders": [{"order": "parallel spins", "energy_meV_per_magnetic_atom": 0}, {"order": "spins opposed in none of the O3–O3 pairs at 2.86 Å, all at 3.10 Å and none of the O3–O4 pairs at 3.13 Å", "energy_meV_per_magnetic_atom": 1.2}, {"order": "spins opposed in half of the O3–O3 pairs at 2.86 Å, half at 3.10 Å and half of the O3–O4 pairs at 3.13 Å", "energy_meV_per_magnetic_atom": 2.3}]}, "structure": {"cell": {"a": 4.229, "b": 10.236, "c": 8.099, "beta": 104.63}, "sites": [["Ba", "4e", 0.1848, 0.1618, 0.3193], ["O", "4e", 0.1315, 0.0728, 0.7303], ["O", "4e", 0.2267, 0.7081, 0.5076], ["O", "4e", 0.2945, 0.0129, 0.6326], ["O", "4e", 0.4209, 0.7122, 0.4024]], "relaxed_in": "r²SCAN", "starting_structure": "a calculated one from the Alexandria database"}, "ground_state": {"method": "r²SCAN", "program": "dft", "energy_above_hull_meV_per_atom": 57}, "notes_on_the_results": {"notes": ["A second start reached a lower form with another magnetic state, so the kind of order isn't decided.", "By their coarse meshes of k-points, the list's energies can be several meV off.", "Started from a learned potential's guess instead, DFT relaxes the crystal into another form, with space group P2_1/c and 16.13 Å³ per atom, which is 14 meV per atom lower, and which the energy above the hull doesn't count. That form is antiferromagnetic, with moments of up to 0.35 μB within atomic spheres.", "This is the lowest state found from 23 collinear starts. The list's distances and energies, per O, are from rougher runs with fewer k-points, on the structure relaxed from parallel spins. With the full k-points, and relaxed only where that promised a gain, the best other state lies 1.2 meV per O higher. The list leaves out further states, from +2.6 up."]}}